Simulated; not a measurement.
{"formula": "Y4Mn7Ge6", "space_group": "Im-3m", "property": "relaxed structure and formation energy", "method": {"name": "r²SCAN", "program": "dft", "known_error": "On magnetic metals in our tests, it missed measured formation enthalpies by 0.08 eV per atom and volumes by 2% on average. Its competing phases and elements may have used any of our builds. Put on one zero, their energies agreed within 0.13 meV per atom in nine of ten, but about one magnetic run in fifty ended in another state."}, "notes": ["A learned potential took the relaxation's first steps, and DFT finished it. No distortion of lower symmetry was looked for, except any that an order of spins or orbitals brings, so the crystal may be unstable against one.", "The hull is built from a list of measured and predicted phases of these elements, in the same method. Most of those were relaxed by a learned potential and then loosely by DFT, which in a few left the potential's cell as it was.", "In our tests the cohesive energies of 22 transition metals missed by 0.4 eV per atom on average, and a compound carries its elements' errors in proportion.", "The states at the Fermi level are averaged over about 0.1 eV.", "A label such as Mn1 counts that element's sites, in the structure's order.", "The formation energy is relative to hcp Y (ferromagnetic in r²SCAN, unlike the real metal; the moments lower that metal by about 40 meV per Y atom), antiferromagnetic δ-Mn (lower in r²SCAN than its usual form) and diamond Ge.", "Our list of phases has no other structure of this formula, so none was compared.", "r²SCAN can give a metal moments that are too large, or that the real one lacks, and can choose the wrong order.", "r²SCAN's large moments on Mn made several metals' volumes over 5% too large in our tests."], "values": {"formation_energy_eV_per_atom": -0.48, "energy_above_hull_meV_per_atom": 118, "cohesive_energy_eV_per_atom": 4.15, "band_gap_eV": 0.0, "states_at_fermi_level_per_eV_per_atom": 0.52, "unenhanced_sommerfeld_coefficient_mJ_per_K2_per_mol_of_atoms": 1.23, "density_g_per_cm3": 6.29, "volume_Å3_per_atom": 18.25, "magnetic_order": "antiferromagnetic", "kind_of_order_is_decided_in_this_method": true, "net_moment_μB_per_formula_unit": 0.0, "dimensions_of_bonding": 3, "is_polar": false, "nearest_neighbours_Å": {"Mn–Ge": 2.66, "Y–Mn": 3.02}, "neighbours": {"Y": "6 Mn at 3.02 Å and 6 Ge at 3.06 Å [distorted cuboctahedron]", "Mn1": "6 Ge at 2.67 Å [octahedron]", "Mn2": "4 Ge at 2.66 Å, 4 Mn at 3.02 Å and 4 Y at 3.02 Å", "Ge": "5 Mn (4 at 2.66 and 1 at 2.67 Å) and 4 Y at 3.06 Å"}, "shortest_distances_of_other_pairs_Å": {"Ge–Ge": 3.19}, "lowest_mixture_of_other_formulas": [{"formula": "YMn2Ge2", "space_group": "I4/mmm", "share_of_atoms": 0.588, "formation_energy_eV_per_atom": -0.588, "structure_is_from": "the Materials Project"}, {"formula": "YMnGe", "space_group": "P4/nmm", "share_of_atoms": 0.353, "formation_energy_eV_per_atom": -0.716, "structure_is_by_analogy": true}, {"formula": "Mn", "share_of_atoms": 0.059}], "energy_above_that_mixture_meV_per_atom": 118}, "structure": {"cell": {"a": 8.529}, "sites": [["Y", "8c", 0.25, 0.25, 0.25], ["Mn", "2a", 0, 0, 0], ["Mn", "12d", 0.25, 0, 0.5], ["Ge", "12e", 0.3129, 0, 0]], "relaxed_in": "r²SCAN", "before_relaxation": {"source": "a guess, made by putting other elements into a known structure and scaling its cell", "space_group": "Im-3m", "cell": {"a": 8.438}, "sites": [["Y", "8c", 0.25, 0.25, 0.25], ["Mn", "2a", 0, 0, 0], ["Mn", "12d", 0.25, 0, 0.5], ["Ge", "12e", 0.3174, 0, 0]]}}, "notes_on_the_results": {"notes": ["The YMnGe in the mixture lies 12 meV per atom below a measured form, which is in space group Pnma (COD 1533963)."]}, "run_times": {"relaxation_and_ground_state": ["The learned potential PET-OMat, first guess at the structure, which DFT may not use (17 atoms): 10 s on 4 vCPUs (AMD EPYC).", "r²SCAN single point, 13 runs (17 atoms, spin-polarised): from 14 s (3×3×3 k-mesh) to 44 s (5×5×5 k-mesh, light settings) on 4 vCPUs (Intel Xeon), summing to 4.9 min.", "r²SCAN single point, 15 runs (spin-polarised): from 10 s (17 atoms, 5×5×5 k-mesh, light settings) to 2.4 min (34 atoms, 256 k-points) on 16 vCPUs (Intel Xeon), summing to 7.4 min.", "r²SCAN relaxation, 6 runs (5×5×5 k-mesh, spin-polarised): from 12 s (17 atoms, 5 steps) to 3.8 min (34 atoms, 7 steps) on 16 vCPUs (Intel Xeon), summing to 6.1 min.", "r²SCAN single point with band energies (34 atoms, 256 k-points, bands at 35 k-points, spin-polarised): 67 s on 16 vCPUs (Intel Xeon).", "Together these used 4.2 vCPU-hours."]}}